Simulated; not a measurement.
{"film": "amorphous In–Ga–Zn oxide (In:Ga:Zn = 3:1:2)", "defect": "an oxygen vacancy", "method": "Plane-wave PAW DFT in VASP 6.6.1, with the potentials In_d, Ga_d_GW, Zn, O and H, at 450 eV, in a periodic amorphous cell of about 72 metal atoms, made self-consistent at the one k-point (¼, ¼, ¼). Each run begins with a rough one in PBEsol, which in a charged cell gives a BRMIX warning, as it starts from neutral atoms. Every run is a single point at a structure that r²SCAN relaxed in our DFT code, in a cell that a learned potential had quenched. A defect's structure is a minimum from a search about one site. It needn't be the lowest there, nor its charge the stable one. The cell has one defect for about 100 O, and a uniform background cancels any charge. Its O are matched to the perfect film's by the least movement, which also names any vacant site, and a distance from the defect is from the nearest of that site and its H. r²SCAN and LAK are meta-GGAs, and HSE06 is a screened hybrid. A shift is a core electron's binding energy, as XPS sees it, less its element's mean in the perfect cell. An initial-state shift has no hole, and is that of the depth of r²SCAN's 1s level, for the metals too. A shift with the hole comes from the cost in total energy of taking an electron from one atom's O 1s, In 3d, Ga 2p or Zn 2p shell and out of the cell, while the valence electrons relax, without spin, and the atoms and the other core electrons are held. That cost less the 1s level's depth is set against its mean over eight O, or two atoms of that metal, drawn at random from the perfect cell, and the difference is added to the initial-state shift. A defect's cell is aligned with the perfect one on the levels of the half of the atoms that lie furthest from the defect. The atoms described are any hydroxyl's O, the nearest metal to any H on metal and, where electrons are trapped, the nearby metal or pair of metals whose spheres gain most s electrons in r²SCAN. Beside an H, those must also match the metals that hold the electrons in our DFT code. If that leaves no O or no metal, the most changed one is added, which is that within 4 Å whose 1s level the defect moves most, up or down. In, Ga and Zn count as bonded to O within 2.65, 2.35 and 2.5 Å, and to H within 2.45, 2.2 and 2.25, and H to O within 1.3.", "film's_making": "The film is modelled by 7 cubic, periodic and stoichiometric cells of 168 atoms, with no surface and no hydrogen of their own. A learned potential cooled each from a melt, at 10 K/ps from 1,900 to 700 K, at no pressure. 1 more of this film's cells was dropped for beginning to crystallise. r²SCAN relaxed the cells to zero pressure, though a cube keeps a shear stress of about 1 GPa, and aged them: it put a vacancy (neutral, and +2) or a proton at each O, or a hydride beside each metal atom, relaxed, undid that and relaxed again, and kept any form that was over 0.04 eV lower with no O–O or metal–metal bond. A wider search can still find lower ones. A sputtered or ALD film isn't made so, and its structure may differ.", "known_errors": "An initial-state shift can have the wrong sign beside a defect: in our first 450 or so defects, r²SCAN's hole added 0.4 to 1.0 eV at a hydroxyl, and took 0.3 to 1.0 eV from a metal with trapped electrons, 0.2 ± 0.1 from a hydride's metal and 0.1 ± 0.2 from an O beside a vacancy. Beside a charged defect that was alone, with no free carriers, the shifts would be roughly 0.2 eV higher for each positive charge and lower for each negative one, which can be 100% of them, and that isn't added. The few drawn atoms leave the zero of the shifts with a hole unsure by about 0.04 eV, or 8% of a shift of 0.5 eV. In five defects' cells, a cutoff of 600 eV or four k-points moved r²SCAN's shifts by at most 0.01 eV, or 2% of their mean size. Between gases, such shifts were within about 5% of those of PySCF with all electrons, though each metal had only two or three gases. No larger cell was tried, and no second code has repeated a film.", "lab_check": "Against hydroxyls' measured O 1s shifts in eight crystalline hydroxides and oxyhydroxides, r²SCAN's were 14% (0.16 eV) off on average, mostly too small, which passes our bar of 25%. LAK's and HSE06's were 12% off. In amorphous InGaZnO₄, ZnGa₂O₄ and ZnAl₂O₄, seven separations of O 1s from a metal's line, less the same in that metal's own oxide, were 92% (0.23 eV) off in r²SCAN, which misses that bar, though the sources themselves scatter by 0.1 to 0.3 eV. The shifts of metal–metal bonds in GaSe and InSe had the right sign and were 33% too small, but are too few for a test. No shift at a vacancy or a hydride was checked.", "series": "XPS shifts: oxygen vacancies in amorphous In–Ga–Zn oxide (In:Ga:Zn = 3:1:2)", "cell": {"name": "cell 1, site 154", "atoms_with_no_defect": "In36 Ga12 Zn24 O96", "side_Å": 12.97, "film's_density_g/cm³": 6.19}, "charge": "0", "metals_about_the_vacant_site_in_the_perfect_film": "InGaZn2", "atoms_within_4_Å_of_the_defect_or_described_below,_by_their_numbers_in_this_cell,_xyz_in_Å": "the vacant site: 0.00 0.00 0.00; Ga 41: 0.66 0.86 1.33; Zn 52: -1.35 -0.92 0.83; Zn 68: -1.30 1.34 -0.49; In 17: 1.31 -0.79 -2.13; O 161: 1.92 2.08 0.58; O 89: 1.35 1.39 -2.16; O 96: 2.86 -0.36 -0.68; O 76: -0.66 -2.71 1.01; O 83: -2.53 -1.49 -0.84; O 144: 1.86 -0.10 2.42; O 74: -0.27 1.85 2.57; O 110: 1.05 -2.74 -1.27; O 105: -1.83 1.30 -2.31; Ga 47: 2.74 1.48 -0.93; O 128: -0.79 3.28 -0.18; O 112: -0.58 -1.44 -3.02; O 160: -2.61 -0.20 2.25; In 10: -1.13 -2.99 -1.47; Zn 54: 1.17 -3.35 0.58; In 5: 3.34 -1.16 1.33; O 109: -3.31 1.89 -0.06; In 4: -2.49 -0.48 -3.07", "about_this_form": ["The perfect film here is a lower form of the cell, to which the search for this defect led, though the drawn atoms are the first form's."], "atoms": [{"line": "O 1s of atom 96", "is": "the most changed O within 4 Å", "neighbours_(and_how_many_O_each_metal_has)": "Ga at 1.87 Å (4 O), In at 2.17 Å (5 O), In at 2.21 Å (6 O)", "from_the_defect_Å": 2.96, "in_the_perfect_film": "Ga at 1.84 Å (4 O), Zn at 1.96 Å (4 O), In at 2.16 Å (6 O)", "moved_from_there_Å": 0.46, "initial-state_shift_in_r²SCAN_eV": 0.25, "of_which_the_change_from_the_perfect_film_eV": 0.4, "shift_with_the_hole_eV": {"r²SCAN": 0.21, "LAK": 0.25, "HSE06": 0.22}}, {"line": "Ga 2p of atom 41", "is": "a metal with a share of the trapped electrons", "neighbours": "O at 1.85, 1.88 and 1.91 Å; nearest metal Zn at 2.72 Å", "from_the_defect_Å": 1.71, "in_the_perfect_film": "O at 1.85, 1.85, 1.87 and 1.89 Å; nearest metal Ga at 3.13 Å", "moved_from_there_Å": 0.43, "s_electrons_gained_in_r²SCAN": 0.07, "initial-state_shift_in_r²SCAN_eV": 0.4, "of_which_the_change_from_the_perfect_film_eV": 0.19, "shift_with_the_hole_eV": {"r²SCAN": -0.11, "LAK": -0.14, "HSE06": -0.1}}], "other_atoms_within_4_Å": {"columns": "the atom (and its neighbours), its distance from the defect in Å, its initial-state shift in r²SCAN, and the change in that from the perfect film, in eV", "rows": ["Zn 52 (3 O, was 4 O) 1.83 1.09 0.93", "Zn 68 (3 O, was 4 O) 1.93 0.85 0.81", "In 17 (5 O, was 6 O) 2.63 0.41 0.20", "O 161 (InGa2) 2.89 0.25 -0.02", "O 89 (InGa2) 2.91 0.29 0.20", "O 76 (In2Zn2, was InZn2) 2.97 -0.41 0.36", "O 83 (In2GaZn) 3.05 0.27 0.06", "O 144 (In3Ga) 3.06 0.19 -0.13", "O 74 (InGaZn) 3.18 0.03 -0.12", "O 110 (In2Zn2) 3.20 0.23 0.14", "O 105 (In2Zn) 3.22 -0.69 0.03", "Ga 47 (4 O) 3.25 0.11 0.17", "O 128 (InGaZn2) 3.38 0.47 0.01", "O 112 (In3Zn) 3.39 0.27 0.04", "O 160 (In2Zn2) 3.45 0.55 -0.12", "In 10 (6 O) 3.52 0.13 0.12", "Zn 54 (4 O) 3.60 -0.20 0.06", "In 5 (6 O, was 5 O) 3.78 0.10 -0.20", "O 109 (InZn3) 3.81 0.01 -0.01", "In 4 (6 O) 3.98 -0.10 0.04"]}, "initial-state_shifts_in_r²SCAN_of_the_cell's_95_O": {"mean_change_from_the_perfect_film_of_the_13_within_4_Å_eV": 0.06, "greatest_eV": {"here": 0.69, "at_the_same_sites_in_the_perfect_film": 0.66}, "number_over_+0.8_eV": {"here": 0, "at_the_same_sites_in_the_perfect_film": 0}}, "mean_seconds_for_one_hole_on_16_vCPUs,_with_the_last_two_starting_from_r²SCAN's_orbitals": {"the start in PBEsol": 212, "r²SCAN": 346, "LAK": 448, "HSE06": 2333}, "run_times": ["r²SCAN ground state, with core levels and field gradients, in VASP, 2 runs (167 to 168 atoms): 450 to 926 s each on 16 vCPUs (Intel Xeon).", "single points with a core hole in r²SCAN, then LAK, then HSE06, in VASP, 2 runs (167 atoms): 2,971 to 3,711 s each on 16 vCPUs (Intel Xeon).", "LAK ground state, with core levels and field gradients, in VASP (167 atoms): 681 s on 16 vCPUs (AMD EPYC).", "HSE06 ground state, with core levels and field gradients, in VASP (167 atoms): 2,038 s on 16 vCPUs (Intel Xeon)."]}